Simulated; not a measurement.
{"material": "amorphous Si₀.₉Sc₀.₁O₁.₉₅ on GaN", "family": "amorphous insulators on GaN and silicon carbide", "design": {"channel": "GaN", "host": "Si", "guest": "Sc", "share": 0.1, "nitrogen": 0}, "what": "one cell of amorphous Si₀.₉Sc₀.₁O₁.₉₅", "formula": "Sc4O76Si35", "method": "Quenched from the melt with the learned potential PET-MAD, which also gave the vibrations, and relaxed with its cell in r²SCAN (our DFT code). The gap with vibrations is from one snapshot, so its difference from the gap at rest is noisy. A gap is at Γ. It passes over one filled level for every 20 anions, and up to as many empty ones that are spread over fewer than ten atoms. The optical permittivity is from r²SCAN in VASP.", "check_against_measurements": {"summary": "Barriers for holes were compared with 18 photoemission values from three groups, mostly of simple oxides on GaN. A change of insulator within one group's values was 0.63 eV off, against 1.03 eV for predicting no change, but among the metal oxides alone it was hardly better than predicting no change. Barriers for electrons failed the same check (1.6 eV off, no better than no change), and oxynitrides, the interface's own dipole and the other properties are unchecked.", "properties": {"barrier for holes": {"bar": "missed, with an error in a change of 0.63 eV, where 0.5 was allowed and predicting no change gives 1.03", "least_change_taken_as_resolved": "0.65 eV"}}, "failed": {"barrier for electrons": "an error in a change of 1.63 eV, against a bar of 0.50 and 1.60 for predicting no change"}}, "known_limit": "Against 12 measured cases on GaN and SiC, ten of this method's conduction edges were within about 0.8 eV, as often high as low. MgO's was about 3 eV too low, and that of an oxide of Al and Ti 1.5 eV too high. So a change in the barrier for electrons between insulators was no better than predicting none.", "caveats": ["By our own rule, a cell is partly crystallised if its cations' strongest Bragg peak is over half a perfect crystal's. Glassy ones have 0.15 to 0.4 of it, and some lie between.", "The hybrid's gaps of these glasses can miss those of real films by about 2 eV either way. Silica's is 9.9 eV against a measured 8.9 (Afanas'ev and Stesmans, 2000), and MgO's barriers on GaN are 2.3 eV for holes and 0.1 for electrons, against a measured 1.2 and 2.8 (Supardan and colleagues, 2019)."], "quench_ps": 13.8, "partly_crystallised": false, "density_g_cm3": 2.45, "optical_permittivity_zz": 2.33, "gap_ev": {"r2scan": 5.72, "hse06": 7.122, "dielectric_dependent_pbe0": 9.928, "dielectric_dependent_pbe0_with_vibrations": 8.633}, "cations": {"Sc": {"anions_around": 5.25, "median_bond_angstrom": 2.115}, "Si": {"anions_around": 4.0, "median_bond_angstrom": 1.62}}, "largest_force_left_ev_angstrom": 0.023, "structure_from_learned_potential": {"lattice_angstrom": [[11.754, 0.0, 0.0], [0.0, 11.754, 0.0], [0.0, 0.0, 11.754]], "sites_fractional": [["O", 0.4908, 0.4653, 0.0067], ["O", 0.011, 0.2531, 0.9767], ["O", 0.9658, 0.546, 0.4999], ["O", 0.1653, 0.4511, 0.4667], ["Si", 0.3001, 0.4539, 0.4381], ["O", 0.1298, 0.0465, 0.6249], ["O", 0.1362, 0.1137, 0.8379], ["Si", 0.131, 0.0471, 0.4867], ["Si", 0.9709, 0.3602, 0.0531], ["Si", 0.4686, 0.6493, 0.4115], ["O", 0.8744, 0.6483, 0.6692], ["Si", 0.7047, 0.0285, 0.5737], ["Si", 0.0017, 0.6704, 0.2694], ["O", 0.5657, 0.6687, 0.911], ["Si", 0.8928, 0.1511, 0.4658], ["O", 0.7785, 0.4467, 0.5963], ["Si", 0.8445, 0.3373, 0.6582], ["Si", 0.7775, 0.4935, 0.9598], ["Si", 0.1103, 0.158, 0.9682], ["Si", 0.0462, 0.4793, 0.4101], ["O", 0.9513, 0.4225, 0.6942], ["O", 0.8276, 0.0378, 0.5101], ["O", 0.8751, 0.6335, 0.2312], ["O", 0.5217, 0.7285, 0.5117], ["Si", 0.0624, 0.8029, 0.4846], ["Si", 0.8944, 0.5256, 0.6156], ["O", 0.7061, 0.3784, 0.9601], ["O", 0.7073, 0.0211, 0.1383], ["O", 0.4195, 0.7328, 0.3103], ["O", 0.6972, 0.1325, 0.9234], ["O", 0.5588, 0.5125, 0.7847], ["Sc", 0.959, 0.9565, 0.8925], ["O", 0.5846, 0.3365, 0.4363], ["O", 0.107, 0.614, 0.9709], ["O", 0.8944, 0.8457, 0.7894], ["O", 0.0689, 0.8405, 0.9813], ["Si", 0.6434, 0.6233, 0.8007], ["Si", 0.1845, 0.6901, 0.6732], ["O", 0.0861, 0.4228, 0.0935], ["O", 0.3088, 0.9951, 0.7496], ["O", 0.3601, 0.3881, 0.748], ["O", 0.7075, 0.0672, 0.7064], ["O", 0.9996, 0.7581, 0.372], ["O", 0.5776, 0.948, 0.9655], ["Si", 0.8619, 0.3323, 0.2974], ["O", 0.0634, 0.7288, 0.1597], ["O", 0.4477, 0.1695, 0.3928], ["O", 0.9273, 0.9279, 0.1912], ["O", 0.1234, 0.9177, 0.4425], ["O", 0.2423, 0.8675, 0.2102], ["O", 0.3282, 0.4144, 0.3117], ["Si", 0.2135, 0.0907, 0.725], ["Si", 0.4867, 0.5523, 0.9002], ["O", 0.8903, 0.3248, 0.161], ["O", 0.4862, 0.2347, 0.6168], ["O", 0.8854, 0.2433, 0.568], ["O", 0.7335, 0.5692, 0.071], ["O", 0.0705, 0.719, 0.7445], ["O", 0.8102, 0.9399, 0.9897], ["O", 0.3062, 0.1255, 0.2208], ["Sc", 0.3858, 0.4234, 0.1607], ["Si", 0.4478, 0.9223, 0.007], ["O", 0.9083, 0.4544, 0.9747], ["Sc", 0.5866, 0.3343, 0.0566], ["O", 0.2835, 0.7731, 0.7176], ["O", 0.6294, 0.1188, 0.5026], ["O", 0.4051, 0.9567, 0.3303], ["O", 0.8986, 0.6987, 0.0162], ["O", 0.1559, 0.7157, 0.5394], ["O", 0.1953, 0.434, 0.8923], ["O", 0.7551, 0.4178, 0.3199], ["O", 0.3867, 0.0455, 0.0244], ["O", 0.2719, 0.2044, 0.6789], ["Si", 0.6899, 0.0168, 0.9979], ["Si", 0.5359, 0.2176, 0.4872], ["Si", 0.1704, 0.4987, 0.0137], ["Si", 0.0348, 0.715, 0.0217], ["O", 0.4475, 0.8547, 0.1261], ["O", 0.248, 0.0945, 0.4339], ["Si", 0.807, 0.6742, 0.1183], ["Si", 0.9468, 0.7625, 0.6983], ["O", 0.5662, 0.5565, 0.3685], ["Si", 0.8061, 0.9185, 0.135], ["O", 0.8961, 0.094, 0.8269], ["Si", 0.5766, 0.7995, 0.6164], ["O", 0.7451, 0.7941, 0.149], ["O", 0.3861, 0.8569, 0.9031], ["O", 0.6492, 0.7123, 0.6972], ["Si", 0.2787, 0.4879, 0.7963], ["Si", 0.3738, 0.8491, 0.2454], ["O", 0.5628, 0.3963, 0.2144], ["Si", 0.3663, 0.2976, 0.6449], ["O", 0.7636, 0.5738, 0.8477], ["O", 0.065, 0.0463, 0.0332], ["O", 0.4291, 0.2597, 0.0883], ["O", 0.0739, 0.5611, 0.3035], ["O", 0.6588, 0.8988, 0.5668], ["O", 0.2791, 0.5239, 0.089], ["O", 0.837, 0.2067, 0.351], ["Si", 0.7731, 0.143, 0.8016], ["O", 0.2268, 0.2034, 0.026], ["O", 0.9764, 0.372, 0.3626], ["O", 0.9673, 0.8296, 0.5791], ["Si", 0.3391, 0.1561, 0.0904], ["Si", 0.6169, 0.429, 0.3383], ["Sc", 0.0946, 0.9152, 0.143], ["O", 0.3619, 0.5765, 0.4616], ["O", 0.0241, 0.1194, 0.4401], ["O", 0.3448, 0.3615, 0.5276], ["Si", 0.3527, 0.0839, 0.3449], ["O", 0.3578, 0.5792, 0.8634], ["O", 0.217, 0.5577, 0.6945], ["O", 0.4823, 0.862, 0.6954], ["O", 0.7764, 0.2748, 0.7591], ["Si", 0.3653, 0.8705, 0.767]]}, "structure_after_r2scan": {"lattice_angstrom": [[12.019, 0.295, 0.14], [0.295, 11.627, 0.021], [0.14, 0.021, 11.547]], "sites_fractional": [["O", 0.4973, 0.4585, 0.001], ["O", 0.0152, 0.2619, 0.9718], ["O", 0.9772, 0.5449, 0.515], ["O", 0.1687, 0.4431, 0.4578], ["Si", 0.3026, 0.4503, 0.4377], ["O", 0.1296, 0.0538, 0.626], ["O", 0.1318, 0.1071, 0.841], ["Si", 0.1304, 0.0512, 0.4862], ["Si", 0.9761, 0.3686, 0.0546], ["Si", 0.4635, 0.6425, 0.4073], ["O", 0.8896, 0.6504, 0.6887], ["Si", 0.7054, 0.0207, 0.5686], ["Si", 0.9994, 0.6742, 0.2734], ["O", 0.5602, 0.6649, 0.9047], ["Si", 0.8885, 0.1482, 0.4669], ["O", 0.7815, 0.4635, 0.6001], ["Si", 0.8322, 0.3419, 0.66], ["Si", 0.7793, 0.5006, 0.9706], ["Si", 0.1118, 0.161, 0.9719], ["Si", 0.0468, 0.4751, 0.4137], ["O", 0.9411, 0.4107, 0.7047], ["O", 0.8285, 0.0323, 0.5079], ["O", 0.8744, 0.6462, 0.2395], ["O", 0.5249, 0.7215, 0.5013], ["Si", 0.0694, 0.8054, 0.4868], ["Si", 0.8995, 0.5265, 0.629], ["O", 0.7193, 0.3818, 0.9796], ["O", 0.695, 0.0345, 0.1401], ["O", 0.4091, 0.7271, 0.3076], ["O", 0.6772, 0.1405, 0.922], ["O", 0.5648, 0.5051, 0.7781], ["Sc", 0.9575, 0.9721, 0.8971], ["O", 0.5809, 0.3264, 0.4315], ["O", 0.1086, 0.6176, 0.9716], ["O", 0.9064, 0.8542, 0.7983], ["O", 0.0642, 0.8486, 0.9841], ["Si", 0.6429, 0.6162, 0.7955], ["Si", 0.1944, 0.6882, 0.6725], ["O", 0.0882, 0.4256, 0.0952], ["O", 0.3063, 0.9895, 0.7444], ["O", 0.371, 0.3795, 0.7533], ["O", 0.7036, 0.0649, 0.703], ["O", 0.0057, 0.7646, 0.3751], ["O", 0.5794, 0.9442, 0.9667], ["Si", 0.8635, 0.3341, 0.3007], ["O", 0.0601, 0.7324, 0.1619], ["O", 0.4438, 0.1623, 0.3923], ["O", 0.9182, 0.941, 0.1934], ["O", 0.1289, 0.9196, 0.4441], ["O", 0.2375, 0.8694, 0.2075], ["O", 0.3411, 0.4108, 0.3108], ["Si", 0.2122, 0.09, 0.726], ["Si", 0.4889, 0.5475, 0.8941], ["O", 0.9005, 0.3289, 0.1647], ["O", 0.4844, 0.22, 0.6153], ["O", 0.8701, 0.2423, 0.5692], ["O", 0.7355, 0.5857, 0.078], ["O", 0.0832, 0.7218, 0.7488], ["O", 0.8055, 0.9514, 0.9912], ["O", 0.3089, 0.1306, 0.2172], ["Sc", 0.3958, 0.4234, 0.1553], ["Si", 0.4501, 0.9193, 0.0023], ["O", 0.9105, 0.4676, 0.9813], ["Sc", 0.5919, 0.3158, 0.0412], ["O", 0.2927, 0.7661, 0.7142], ["O", 0.6293, 0.1073, 0.4911], ["O", 0.3949, 0.9522, 0.3306], ["O", 0.9001, 0.7085, 0.02], ["O", 0.1641, 0.7149, 0.5375], ["O", 0.2017, 0.4334, 0.8929], ["O", 0.7509, 0.4158, 0.3203], ["O", 0.3873, 0.0456, 0.0155], ["O", 0.2715, 0.2044, 0.6876], ["Si", 0.6805, 0.0211, 0.9983], ["Si", 0.5331, 0.2074, 0.4816], ["Si", 0.1726, 0.4993, 0.016], ["Si", 0.0331, 0.7214, 0.022], ["O", 0.4432, 0.8516, 0.1236], ["O", 0.2415, 0.1021, 0.4308], ["Si", 0.8085, 0.687, 0.1241], ["Si", 0.959, 0.7648, 0.7077], ["O", 0.5567, 0.5459, 0.3548], ["Si", 0.8, 0.933, 0.1399], ["O", 0.8805, 0.1065, 0.8286], ["Si", 0.5793, 0.7925, 0.6053], ["O", 0.7435, 0.809, 0.1559], ["O", 0.3952, 0.8529, 0.8971], ["O", 0.6506, 0.7028, 0.6875], ["Si", 0.2869, 0.4838, 0.7976], ["Si", 0.3659, 0.8471, 0.2429], ["O", 0.5709, 0.3755, 0.2044], ["Si", 0.3677, 0.2892, 0.6482], ["O", 0.7597, 0.5701, 0.8496], ["O", 0.0639, 0.0555, 0.0441], ["O", 0.4271, 0.2591, 0.0773], ["O", 0.0672, 0.5581, 0.304], ["O", 0.6633, 0.8903, 0.5609], ["O", 0.2788, 0.52, 0.0898], ["O", 0.8397, 0.2054, 0.3485], ["Si", 0.7577, 0.1486, 0.797], ["O", 0.2263, 0.2048, 0.0216], ["O", 0.9696, 0.374, 0.3727], ["O", 0.975, 0.8312, 0.5848], ["Si", 0.3395, 0.1588, 0.0835], ["Si", 0.6147, 0.4169, 0.3296], ["Sc", 0.0875, 0.9188, 0.1499], ["O", 0.3614, 0.5722, 0.4649], ["O", 0.0199, 0.12, 0.4424], ["O", 0.3437, 0.357, 0.5315], ["Si", 0.3486, 0.085, 0.3432], ["O", 0.3616, 0.5759, 0.8613], ["O", 0.227, 0.5526, 0.6918], ["O", 0.4827, 0.8589, 0.6831], ["O", 0.7511, 0.2821, 0.7538], ["Si", 0.3692, 0.8648, 0.7605]]}, "run_times": ["r²SCAN and HSE06 on the channel's crystal in our DFT code (4 atoms): 11 s on 16 vCPUs (Intel Xeon).", "melt, quench and vibrations of the glass with PET-MAD, 6 runs (115 atoms): 929 to 3,135 s each on 4 vCPUs (AMD EPYC, Intel Xeon).", "r²SCAN relaxation of the glass in our DFT code, 6 runs (115 atoms): 183 to 496 s each on 16 vCPUs (AMD EPYC, Intel Xeon).", "levels of the glass in our DFT code, once with HSE06 and twice with dielectric-dependent PBE0, 6 runs (115 atoms): 244 to 432 s each on 16 vCPUs (AMD EPYC, Intel Xeon).", "melt and quench of the insulator on the channel with PET-MAD, 10 runs (298 atoms): 1,289 to 6,623 s each on 16 vCPUs (AMD EPYC).", "r²SCAN relaxation of the stack in our DFT code, 10 runs (388 atoms): 256 to 1,274 s each on 16 vCPUs (AMD EPYC, Intel Xeon)."]}